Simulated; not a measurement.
{"formula": "LaPdPtIn", "space_group": "R3m", "property": "relaxed structure and formation energy", "method": {"name": "r²SCAN", "program": "our DFT code", "known_error": "On alloys and other crystals with few anions or none in our tests, it missed measured formation enthalpies by 0.05 eV per atom and volumes by 1.5% on average. Its competing phases and elements may have used any of our builds. Put on one zero, their energies agreed within 0.13 meV per atom in nine of ten, but about one magnetic run in fifty ended in another state."}, "notes": ["A learned potential took the relaxation's first steps, and DFT finished it. No distortion of lower symmetry was looked for, except any that an order of spins or orbitals brings, so the crystal may be unstable against one.", "The values with spin–orbit coupling rest on a further run, with no atom moved. All the others leave it out. In our tests on six compounds, our DFT code and VASP differed by 0.01 eV per atom on average in the coupling's effect on the formation energy.", "The hull is built from a list of measured and predicted phases of these elements, in the same method. Most of those were relaxed by a learned potential and then loosely by DFT, which in a few left the potential's cell as it was.", "In our tests the cohesive energies of 22 transition metals missed by 0.4 eV per atom on average, and a compound carries its elements' errors in proportion.", "The states at the Fermi level are averaged over about 0.1 eV.", "The formation energy is relative to double hcp La, fcc Pd (ferromagnetic in r²SCAN, unlike the real metal; the moments lower that metal by about 10 meV per Pd atom), fcc Pt and tetragonal In.", "Our list of phases has no other structure of this formula, so none was compared."], "structure": {"cell": {"a": 4.643, "c": 14.359}, "sites": [["La", "3a", 0, 0, 0], ["Pd", "3a", 0, 0, 0.2116], ["Pt", "3a", 0, 0, 0.7865], ["In", "3a", 0, 0, 0.4972]], "relaxed_in": "r²SCAN", "before_relaxation": {"source": "a calculated one from the Alexandria database", "space_group": "R3m", "cell": {"a": 4.693, "c": 14.153}, "sites": [["La", "3a", 0, 0, 0], ["Pd", "3a", 0, 0, 0.2149], ["Pt", "3a", 0, 0, 0.7844], ["In", "3a", 0, 0, 0.4968]]}}, "values": {"formation_energy_eV_per_atom": -0.934, "energy_above_hull_meV_per_atom": 32, "cohesive_energy_eV_per_atom": 4.96, "band_gap_eV": 0.0, "states_at_fermi_level_per_eV_per_atom": 0.52, "unenhanced_sommerfeld_coefficient_mJ_per_K2_per_mol_of_atoms": 1.22, "density_g_per_cm3": 10.32, "volume_Å3_per_atom": 22.34, "magnetic_order": "none", "formation_energy_with_spin_orbit_eV_per_atom": -0.915, "band_gap_with_spin_orbit_eV": 0.0, "states_at_fermi_level_with_spin_orbit_per_eV_per_atom": 0.51, "dimensions_of_bonding": 3, "is_polar": true, "nearest_neighbours_Å": {"Pt–In": 2.75, "Pd–In": 2.77, "La–Pd": 3.04}, "neighbours": {"La": "4 Pd (1 at 3.04 and 3 at 3.20 Å), 4 Pt (1 at 3.07 and 3 at 3.19 Å) and 6 In (3 at 3.57 and 3 at 3.62 Å)", "Pd": "3 In at 2.77 Å, 3 Pt at 2.99 Å and 4 La (1 at 3.04 and 3 at 3.20 Å)", "Pt": "3 In at 2.75 Å, 3 Pd at 2.99 Å and 4 La (1 at 3.07 and 3 at 3.19 Å)", "In": "3 Pt at 2.75 Å, 3 Pd at 2.77 Å and 6 La (3 at 3.57 and 3 at 3.62 Å)"}, "lowest_mixture_of_other_formulas": [{"formula": "LaPd3In2", "space_group": "Pnma", "share_of_atoms": 0.436, "formation_energy_eV_per_atom": -0.795, "structure_is_by_analogy": true}, {"formula": "LaPtIn", "space_group": "P-62m", "share_of_atoms": 0.306, "formation_energy_eV_per_atom": -1.104, "structure_is_from": "the Materials Project"}, {"formula": "La7Pt16", "space_group": "I-42m", "share_of_atoms": 0.213, "formation_energy_eV_per_atom": -1.148, "structure_is_by_analogy": true}, {"formula": "La4Pd12In", "space_group": "Im-3m", "share_of_atoms": 0.045, "formation_energy_eV_per_atom": -0.834, "structure_is_from": "Alexandria"}], "energy_above_that_mixture_meV_per_atom": 32}, "notes_on_the_results": {"notes": ["No lower state came from starting with parallel spins."]}, "run_times": {"relaxation_and_ground_state": ["The learned potential PET-MAD, first guess at the structure, which DFT may not use (4 atoms): 13 s on 4 vCPUs (Intel Xeon).", "Our DFT code, r²SCAN single point, 4 runs (4 atoms): from 9 s (100 k-points, spin-polarised) to 12 s (432 k-points, spin-polarised, light settings) on 4 vCPUs (Intel Xeon), summing to 40 s.", "Our DFT code, r²SCAN relaxation (4 atoms, 448 k-points, 5 steps): 16 s on 4 vCPUs (Intel Xeon).", "Our DFT code, r²SCAN relaxation (4 atoms, 14×14×14 k-mesh, 5 steps): 14 s on 16 vCPUs (Intel Xeon).", "Our DFT code, r²SCAN single point with band energies (4 atoms, 675 k-points, bands at 264 k-points): 19 s on 4 vCPUs (Intel Xeon).", "Our DFT code, r²SCAN single point with density of states (4 atoms, 1,600 k-points): 25 s on 4 vCPUs (Intel Xeon).", "Our DFT code, r²SCAN+SOC single point with density of states (4 atoms, 1,600 k-points): 25 s on 16 vCPUs (Intel Xeon).", "Together these used 18 vCPU-minutes."]}}